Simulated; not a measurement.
{"formula": "La10Si8O3", "space_group": "P6/mmm", "property": "dilute substitutional solute", "of": {"solute": "Ir"}, "method": {"name": "r²SCAN supercell, relaxed in a fixed cell and corrected for its strain", "program": "dft", "known_error": "In pure non-magnetic metals, plain r²SCAN missed 22 measured heats of solution by 0.13 eV on average and up to 0.5, 32 changes of volume by 0.6 Å³ and up to 3.8, with transition metals' the worst, and 18 bindings with a vacancy by 0.07 eV and up to 0.2, and all three heats at saturation were 0.3 to 0.7 eV too high; no compound was checked."}, "notes": ["One atom of Ir took the place of one of Si or La or O in a supercell of 63 atoms that repeats every 11.0 Å, and the atoms were relaxed in the fixed cell. Each of six unlike sites was calculated.", "An element's sites are numbered in the order in which the structure lists them."], "structure": {"cell": {"a": 10.982, "c": 4.679}, "sites": [["La", "1a", 0, 0, 0], ["La", "3g", 0.5, 0, 0.5], ["La", "6l", 0.2097, 0.4194, 0], ["Si", "2d", "1/3", "2/3", 0.5], ["Si", "6k", 0.2172, 0, 0.5], ["O", "3f", 0.5, 0, 0]], "relaxed_in": "r²SCAN", "starting_structure": "a measured one from the Crystallography Open Database"}, "values": {"replaces": "Si", "site": ["Si", "6k", 0.2172, 0, 0.5], "heat_of_solution_from_its_element_eV": -1.37, "chemical_potential_of_the_replaced_atom_for_that_heat_from_its_element_eV": -1.13, "heat_of_solution_at_saturation_eV": 0.31, "change_of_volume_Å3_per_solute_atom": 0.3}, "ground_state": {"method": "r²SCAN", "program": "dft", "energy_above_hull_meV_per_atom": 8, "magnetic_order": "none"}, "notes_on_the_results": {"notes": ["Its heat of solution on Si2 is −1.37 eV, counted from fcc Ir (space group Fm-3m), so dissolving it gives off heat. That is for the growth of the host that favours the solute most, with a chemical potential, counted from the element at 0 K, of −1.13 eV for Si, in equilibrium with solid LaSi from the Materials Project and solid La₄Si₃ (structure by analogy). The heat would be −0.75 eV on Si1, 0.17 eV on La3, 0.31 eV on O, 1.94 eV on La2 and 2.83 eV on La1, in the growth that favours each. So those differences needn't be site preferences. The Ir prefers the site of Si2 to that of O by 1.68 eV where the host is grown poorest in Si or O, and the site of Si2 to that of La3 by 1.03 eV where it is poorest in La. At saturation the heat on Si2 is 0.31 eV, with chemical potentials, counted from the elements at 0 K, of −1.68 eV for Ir and −1.13 eV for Si, in equilibrium with solid LaSi from the Materials Project, solid LaIrSi from the Materials Project and solid La₄Si₃ (structure by analogy). That heat depends on how stable solid La₄Si₃ really is, for which only a predicted structure was used. The higher the heat at saturation, the less dissolves.", "With the Ir on Si2, relaxing moves the nearest atoms: 2 Si by 0.03 Å inwards. The Ir ends 0.09 Å off the site, and as nearest neighbours has 2 Si at 2.40 Å and 1 La at 2.86 Å. By the cell's stress and the host's bulk modulus, each atom of Ir would swell the crystal by 0.3 Å³, or 1% of a mean atom's volume. The solute is set against the supercell relaxed without it, which lies 0.07 eV under the undistorted crystal. The Ir has next to no moment.", "On Si1 the Ir would change the volume by −6.0 Å³, and has 9 La at 2.92 to 3.61 Å. On La3 it would change the volume by −6.6 Å³, ends 1.53 Å off the site, and has 4 Si at 2.54 Å and 1 La at 2.68 Å. On O it would change the volume by +24.3 Å³, and has 6 La at 2.60 to 2.98 Å.", "With the Ir on La2, a check fails. One La lies 8.9 Å away, about as far as the supercell reaches, yet its bond to one O, which is 8.9 Å from the defect, goes from 3.08 to 3.33 Å. So the distortion may be that of the defect and its copies together, and a lone one's may differ. With the Ir on La1, a check fails. Of the 42 atoms over 5.5 Å away, it moves 2 by more than the 0.5 Å that is allowed. The largest such move is O's 0.51 Å, so the supercell may be too small for it, or the crystal unstable. That bears only on a much dearer site's figure.", "No site between the atoms was calculated. Each cell was relaxed again after the Ir had been pushed 0.3 Å off its place, so that no symmetry could hold it. That lowered the cell's energy by 0.04 eV for the lone Ir on Si1, 0.36 eV for the lone Ir on O, 0.29 eV for the lone Ir on La2 and 3.50 eV for the lone Ir on La1, and the results above are for those forms. A lower form may still have been missed. Zero-point motion and the entropy of vibrations are left out."]}, "run_times": {"this_property": ["Choice of a supercell: 3 s on 16 vCPUs (AMD EPYC).", "r²SCAN single point, 33 runs: from 15 s (21 atoms, 324 k-points) to 6.7 min (63 atoms, 108 k-points) on 16 vCPUs (AMD EPYC), summing to 97 min.", "r²SCAN relaxation in a fixed cell, 23 runs (63 atoms, 18 k-points): from 28 s (4 steps) to 5.0 min (12 steps) on 16 vCPUs (AMD EPYC), summing to 42 min.", "Together these used 37 vCPU-hours.", "Its runs, timed or not, include those on the perfect crystal, but not any shared ones behind its elements' energies and its competing phases."]}}